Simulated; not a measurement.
{"formula": "La3Pt4Sn4", "space_group": "Immm", "property": "optical response and colour of a metal", "method": {"name": "r²SCAN", "program": "dft", "known_error": "In our tests on 21 metals, its reflectance near 633 nm missed the measured one by 4 percentage points in the median, but by 19 to 28 in copper, TiN and AuAl₂, and in an earlier test by 38 in VN."}, "notes": ["The spectrum is that of independent particles, without local fields or spin–orbit coupling. The free electrons' damping isn't calculated, but taken as 0.1 eV. The transitions between bands are smeared by 0.1 eV, and their lifetimes, which would smooth peaks and dips, are left out.", "A reflectance is a flat surface's at normal incidence, and the colour is that of its mirror reflection in daylight. They and ε are means over polarisations. The film is free-standing and has that mean ε, and the sunlight is AM1.5G. The sphere is far smaller than the wavelength, and a value for a range is a mean over photon energy. The dip is the lowest clear local minimum from 390 to 750 nm, and its place is only rough.", "r²SCAN misplaces the f levels of La, so the transitions from or to them are unreliable.", "The lowest plasmon is taken as the first energy at which ε₁ rises through zero with an ε₂ under 2, or under 5 if that zero is sharp. The strongest peak of energy loss can lie far higher. Over 8 eV ε₁ often grazes zero, so the plasmon can be many eV wide, and another zero could have counted. Its energy hasn't been tested against measurement."], "values": {"unscreened_plasma_energy_of_free_electrons_eV": 3.11, "least_unscreened_plasma_energy_over_polarisations_eV": 2.54, "polarisation_of_plasmon_and_onset": "along a", "lowest_plasmon_eV": 12.94, "interband_onset_eV": null, "reflectance_percent": {"450 nm": 49, "550 nm": 49, "633 nm": 53, "650 nm": 53}, "permittivity_at_633_nm": {"ε1": 0.8, "ε2": 19}, "dip_in_reflectance": {"wavelength_nm": 390, "reflectance_percent": 43}, "interband_ε2": {"0.5 eV": 60, "0.75 eV": 35, "1 eV": 22, "1.25 eV": 28, "1.5 eV": 24, "2 eV": 19, "3 eV": 12, "5 eV": 9.2}, "colour_CIELAB": {"L*": 76, "a*": 2, "b*": 0, "C*": 2}, "sunlight_absorbed_by_an_opaque_piece_percent": 45, "daylight_through_a_10_nm_film_percent": 26, "width_of_hyperbolic_range_eV": 0.0, "absorption_of_a_small_sphere_in_water_um2_per_um3": {"400 to 700 nm": 15, "700 to 1350 nm": 5.5}, "mean_interband_ε2_from_800_to_2500_nm": 31}, "structure": {"cell": {"a": 4.345, "b": 7.611, "c": 15.434}, "sites": [["La", "2a", 0, 0, 0], ["La", "4j", 0.5, 0, 0.3833], ["Pt", "4h", 0, 0.1974, 0.5], ["Pt", "4i", 0, 0, 0.2191], ["Sn", "8l", 0, 0.3003, 0.3303]], "relaxed_in": "r²SCAN", "starting_structure": "a calculated one from the Alexandria database"}, "ground_state": {"method": "r²SCAN", "program": "dft", "energy_above_hull_meV_per_atom": 53, "magnetic_order": "none"}, "notes_on_the_results": {"notes": ["The free electrons' plasma energy is 3.11 eV (3.7 along a, 2.5 along b and 3.0 along c). The plasmon is given for light polarised along a, where the crystal conducts best. That polarisation's ε₁ first rises through zero at 1.04 eV, but with an ε₂ of 14 that is too damped to count as a plasmon. The lowest zero that is sharp, or has little loss, is the plasmon at 12.94 eV.", "For light polarised along a, the ε₂ of the transitions between bands is already over 1 at 0.3 eV, the lowest energy that is looked at, so no onset is given. A clear window, in which it stays under 1 just above the plasmon, is looked for only where the plasmon lies under 5 eV.", "At 633 nm, by axis, ε is 5.5 + 17i along a, −5.3 + 19i along b and 2.1 + 21i along c. Depending on the polarisation, it reflects 47% along a, 59% along b and 53% along c, a contrast of 11 points by the unrounded values.", "The absorption of a small sphere of it in water has no strong, clear peak between 0.5 and 5 eV, but rises to 52 μm² per μm³ by 5 eV. The sphere's plasmon needs ε₁ near −3.5 and a small ε₂.", "From 3.29 eV to 4.38 eV, ε₁ is negative for one polarisation and positive for another, and that is the widest of several such stretches. But to count as hyperbolic it has to be larger in size than ε₂ in both, and no such range is 0.05 eV wide. Within that stretch it comes nearest at 3.40 eV, where ε is 3.4 + 16i along a, −3.0 + 14i along b and 1.6 + 12i along c."]}, "run_times": {"this_property": ["r²SCAN single point with independent-particle optics (11 atoms, 240 k-points, 60-point k-mesh for the optics, 210 bands, k·p interpolation between the k-points): 2.1 min on 4 vCPUs (AMD EPYC)."]}}